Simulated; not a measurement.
{"formula": "Ag3BS3", "space_group": "C2/c", "property": "spin–orbit splittings at the band edges", "method": {"name": "r²SCAN with spin–orbit coupling", "program": "dft", "known_error": "In our tests on 11 semiconductors with no atom heavier than tellurium, r²SCAN's split-off energies were typically 5% under the measured ones (in Carrier and Wei, arXiv:cond-mat/0403409), while its gaps are usually too narrow, and its spin splittings have had only one test against measurement (Sakano et al., arXiv:1205.3005)."}, "notes": ["The bands, and so the gap, were made self-consistent with spin–orbit coupling, with no atom moved.", "The crystal has an inversion, which with time reversal keeps every level twofold, so no band's spins are split.", "Coordinates of k are in the reciprocal axes of the conventional cell.", "The remaining notes are on the crystal's structure and ground state.", "r²SCAN puts Cu's and Ag's filled d levels too high, so such a compound's gap is typically 0.6 to 1.1 eV too narrow, and can close."], "structure": {"cell": {"a": 11.382, "b": 6.394, "c": 15.301, "beta": 101.56}, "sites": [["Ag", "8f", 0.0756, 0.2477, 0.1404], ["Ag", "8f", 0.0759, 0.1297, 0.9566], ["Ag", "8f", 0.1501, 0.239, 0.7855], ["B", "8f", 0.2312, 0.2294, 0.6258], ["S", "8f", 0.0873, 0.3561, 0.6244], ["S", "8f", 0.129, 0.1402, 0.326], ["S", "8f", 0.2408, 0.037, 0.084]], "relaxed_in": "r²SCAN", "starting_structure": "a guess, made by putting other elements into another crystal's structure, and relaxing or resizing it with learned potentials"}, "values": {"r²SCAN_gap_without_the_coupling_eV": 1.46, "r²SCAN_gap_with_the_coupling_eV": 1.45, "valence_top_at": "near k = (0, 0.61, 0)", "conduction_bottom_at": "Γ", "valence_spin_splitting_meV": 0, "valence_spin_splitting_coefficient_α_eV_Å": 0, "conduction_spin_splitting_meV": 0, "conduction_spin_splitting_coefficient_α_eV_Å": 0}, "ground_state": {"method": "r²SCAN", "program": "dft", "energy_above_hull_meV_per_atom": 0, "magnetic_order": "none"}, "notes_on_the_results": {"notes": ["Without the coupling, neither edge is a threefold level that lies clear of the other bands, so no split-off energy is given."]}, "run_times": {"this_property": ["r²SCAN+SOC single point with band energies (28 atoms, 24 k-points, with a search for the band edges over many further k-points): 38 s on 16 vCPUs (AMD EPYC)."]}}